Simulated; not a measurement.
{"formula": "LaPd2Si2", "space_group": "I4/mmm", "property": "plasma frequency and Fermi velocity", "method": {"name": "r²SCAN", "program": "The DFT code and BoltzTraP2 26.3.1", "known_error": "In our tests on 28 metals, its plasma frequencies missed the measured ones by 13% in the median and were mostly too high, most of all in the magnets Fe and FeSn, at 1.7 and 2.6 times the measured."}, "notes": ["BoltzTraP2 interpolated the bands from 210 irreducible k-points. The sums over the Fermi surface are at 300 K, without spin–orbit coupling. The plasma frequency is Drude's, unscreened. All electrons are taken to have one mean free path λ, which isn't calculated. Correlations that make electrons heavier are left out."], "caution": "The crystal's structure or ground state is in some doubt; see the notes after the results.", "structure": {"cell": {"a": 4.297, "c": 9.902}, "sites": [["La", "2a", 0, 0, 0], ["Pd", "4d", 0, 0.5, 0.25], ["Si", "4e", 0, 0, 0.3785]], "relaxed_in": "r²SCAN", "starting_structure": "a calculated one from the Materials Project"}, "values": {"plasma_frequency_eV": 5.24, "rms_fermi_velocity_1e5_m_per_s": 6.55, "resistivity_times_mean_free_path_1e-16_ohm_m2": 12.1, "lowest_plasma_frequency_eV": 4.59, "highest_plasma_frequency_eV": 6.34, "resistivity_times_mean_free_path_along_best_axis_1e-16_ohm_m2": 8.61, "resistivity_times_mean_free_path_along_worst_axis_1e-16_ohm_m2": 15.2}, "ground_state": {"method": "r²SCAN", "program": "dft", "energy_above_hull_meV_per_atom": 0, "magnetic_order": "none"}, "notes_on_the_results": {"notes": ["The plasma frequency is 4.59 eV in the ab plane and 6.34 along c, with a root mean square of 5.24.", "The resistivity times λ is 15.2 × 10⁻¹⁶ Ω m² in the ab plane and 8.61 along c, with a harmonic mean of 12.1.", "The remaining notes are on the crystal's structure and ground state.", "Learned potentials relaxed some other structures of this formula and put them higher, and DFT didn't calculate them, so one may still be lower."]}, "run_times": {"this_property": ["r²SCAN single point with band energies, 3 runs (5 atoms, 512 k-points): from 8 s (bands at 210 k-points) to 16 s (bands at 320 k-points) on 4 vCPUs, summing to 34 s.", "BoltzTraP2, band interpolation and Boltzmann transport, 2 runs (5 atoms, 4 bands): 10 s (89 irreducible k-points) and 10 s (210 irreducible k-points) on 4 vCPUs (Intel Xeon).", "Together these used 3.6 vCPU-minutes."]}}